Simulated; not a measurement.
{"formula": "LaAu3", "space_group": "Pmmn", "property": "band gap", "method": {"name": "HSE06, without phonons or spin–orbit coupling", "program": "dft", "known_error": "In our tests HSE06 closed several narrow gaps, of up to 0.3 eV, and an optical one of 0.75 eV. A zero can also be false where the real crystal has a lower symmetry."}, "caution": "The crystal's structure or ground state is in some doubt; see the notes after the results.", "values": {"band_gap_eV": 0.0, "band_gap_with_spin_orbit_eV": null}, "structure": {"origin_choice": 2, "cell": {"a": 5.311, "b": 6.786, "c": 5}, "sites": [["La", "2a", 0.25, 0.25, 0.158], ["Au", "2b", 0.25, 0.75, 0.1699], ["Au", "4e", 0.25, 0.5303, 0.6573]], "relaxed_in": "r²SCAN", "starting_structure": "a calculated one from the Alexandria database"}, "ground_state": {"method": "r²SCAN", "program": "dft", "energy_above_hull_meV_per_atom": 36, "band_gap_eV": 0.0, "band_gap_with_spin_orbit_eV": 0.0, "magnetic_order": "none"}, "notes_on_the_results": {"notes": ["HSE06 with spin–orbit coupling wasn't run, since so plain a metal would have no gap with it either.", "The remaining notes are on the crystal's structure and ground state.", "The crystal lies 36 meV per atom above another structure of this formula, one from our own calculations in space group P2_1/m."]}, "run_times": {"this_property": ["HSE06 single point with band energies (8 atoms, 96 k-points, bands at 11 k-points): 20 s on 16 vCPUs (AMD EPYC)."]}}